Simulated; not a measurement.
{"film": "amorphous GeSe", "gas": "H₂S", "bond": "Ge–Ge", "reaction": "Ge–Ge + H₂S → Ge–SH + H–Ge", "method": "Plane-wave PAW DFT in VASP 6.6.1, at Γ, in fixed periodic cells with one molecule and no spin. The learned potential PET-MAD, with D3(BJ), proposed paths from each bond's roomiest sides, chose the bonds that DFT repeats, and chose the optimiser's steps. r²SCAN+rVV10 converged every minimum and saddle on its own forces at 400 eV, and relaxed down both sides of each saddle. Vibrations, and the energies that an outcome or a doubt quotes, are also at those settings. The other energies are single points at those structures, at 600 eV and with harder PAW datasets for most non-metals, in r²SCAN+rVV10, r²SCAN, rev-vdW-DF2 and PBE0-D3(BJ), of which the last three may prefer other structures. The top and the products were also tried as a triplet and with opposed spins, in r²SCAN+rVV10.", "cells": "The film is modelled by 6 periodic cells, with no surface, which were chosen from 10 for a low energy and a wide gap. First a learned NEP potential quenched them from the melt at a median of about 0.5 K/ps under 0.3 GPa, and the learned PET-MAD-S 1.6 annealed those. r²SCAN, in an earlier build of our DFT code, then aged each by keeping whichever of over 100 local disturbances lowered it, and r²SCAN+rVV10 relaxed it to zero stress. This record uses 3 of them, with their atoms relaxed again in VASP.", "atoms_in_a_cell": {"Ge": 52, "Se": 52}, "check_against_measurements": "These reactions missed our check against the literature, which is thin, and covers only H₂O and H₂ at Si–O, Ge–O, Si–Si and Si–N. With zero-point energies, r²SCAN+rVV10's lowest energies of reaction were 0.5 to 1.6 eV under four measured enthalpies, in silica, a sodium silicate and amorphous silicon, with one sign right. That mean error of 1.1 eV, or 530% of their size, misses both our first mark of 35% and the looser 0.3 eV that replaced it. Looking afterwards, we found each measured value between our lowest and typical ones, so these quickly made cells' most strained bonds are probably weaker than those that such measurements see. Only two of three measured orders were right, as H₂ came out harder to free from silicon than from its nitride. Two barriers met their mark of 25% on average, which says little: H₂'s release from silicon was 36% too high, and SiO₂'s typical barrier for H₂O matched a value that a model only extrapolates from the growth of cracks.", "known_errors": "In 14 such reactions of small molecules, all four functionals put the top too low against CCSD(T), by 0.16 to 0.23 eV on average (12 to 18%). So their agreement doesn't bound the error, and a rate may be 10³ to 10⁴ times too high at 25 °C, though tunnelling would raise the true one. Their energies of reaction were 0.03 to 0.05 eV off (4 to 8%). At 26 bonds in films, none of them a sulphide or selenide, our second DFT code agreed in r²SCAN+rVV10 to about 0.01 eV (1 to 2%). So did a 2×2×2 mesh, but for In₂O₃ and silicon's Si–Si, where it was 0.05 to 0.08 eV higher (3 to 13%). The search can miss the molecule's lowest pose near a bond, which leaves a barrier too low. The rest is by the learned potential. In a cell twice as wide, tops moved by 0.05 eV on average (3%) and products by 0.08 eV (13%), mostly down. The choice of random bonds leaves a typical value unsure by about 0.2 eV (11% of a top, and 27% of an energy of reaction), and a lowest value depends on these cells' few most strained bonds. In eight cases of silicon's compounds with no metal, a search with twice the effort moved no lowest or median top or energy of reaction by over 0.07 eV (7% of their mean size).", "definitions": "The molecule H–Y splits across one of the film's bonds M–X, to give M–Y and X–H. Here M is Ge, X is Ge, and Y is the molecule's S. Energies over the free gas include the strain of making room in a cell of fixed volume, which a surface would spare, and which can outweigh the bonds' own energies in a dense film or for a large molecule. The molecule reacts alone, inside the film. A second molecule, a surface, a charge or a radical can lower the barrier greatly. Other reactions, as where H goes to an atom that isn't bonded to M, weren't searched, and may be easier or end lower. These products too may lie lower once they have moved further apart. The top is the path's highest saddle, and the barrier counts from the lowest minimum found before it, which is usually the intact molecule near the bond or bound to M. Its way through the film to that minimum isn't included, and may be the slower step. The potential also proposed other forms of the molecule and of the products near the path's two ends, and the ways between those and the path weren't followed. The energy of reaction is that of the products' lowest form found. Where the film relaxed lower once the gas was taken away, energies count from that. Rates are for one bond, by harmonic transition-state theory, with no tunnelling or back reaction. Only the molecule, M, X and X's own H vibrate, none more softly than 60 cm⁻¹. A prefactor goes with the barrier as given, and so holds the zero-point term. The rate at 1 bar is the rate once there times the chance that a molecule is there, in equilibrium with an ideal gas, and free energies have each gas at 1 bar. The film needn't last at these temperatures.", "search": "The cells have 204 such bonds, counting each from both ends. The potential searched 24 at random, and 24 more whose tops or products were their cell's lowest in a quicker look at the rest. At the random ones it found other bonds reacting too or instead at 11, products that didn't last at 6, a saddle at 5 and no path at 2. Those counts aren't DFT's. At each bond with a barrier the potential then tried eight more poses of the intact molecule, and any in which the film had moved far or settled was passed over. DFT relaxed the lowest if it looked likely to add at least 0.08 eV and a tenth to the barrier, beyond any lasting change of the film at the path's start. ", "summary_eV": {"the lowest top over the free gas": {"r²SCAN+rVV10": 0.87, "r²SCAN": 1.22, "rev-vdW-DF2": 0.72, "PBE0-D3(BJ)": 0.76, "note": "With the gas taken from the path's start, the film relaxes to a form 0.55 eV over its first, so energies over the bare film may be too high by as much, and the barrier off by as much."}, "the barrier at the bond with the lowest top": {"r²SCAN+rVV10": 0.51, "r²SCAN": 0.5, "rev-vdW-DF2": 0.52, "PBE0-D3(BJ)": 0.5, "note": "With the gas taken from the path's start, the film relaxes to a form 0.55 eV over its first, so energies over the bare film may be too high by as much, and the barrier off by as much."}, "the lowest energy of reaction": {"r²SCAN+rVV10": 0.4, "r²SCAN": 0.73, "rev-vdW-DF2": 0.49, "PBE0-D3(BJ)": 0.15}, "a typical top over the free gas": {"r²SCAN+rVV10": 1.6, "r²SCAN": 1.95, "rev-vdW-DF2": 1.47, "PBE0-D3(BJ)": 1.6, "note": "It's over 3 bonds. The potential found a path of this reaction's own at only 5 of 24 random bonds. M and X stay bonded at 1 of them. A doubt at one of them: With the gas taken from the path's start, the film relaxes to a form 0.49 eV over its first, so energies over the bare film may be too high by as much, and the barrier off by as much."}, "a typical barrier": {"r²SCAN+rVV10": 0.82, "r²SCAN": 0.82, "rev-vdW-DF2": 0.73, "PBE0-D3(BJ)": 0.89, "note": "It's over 3 bonds. The potential found a path of this reaction's own at only 5 of 24 random bonds. M and X stay bonded at 1 of them. A doubt at one of them: With the gas taken from the path's start, the film relaxes to a form 0.49 eV over its first, so energies over the bare film may be too high by as much, and the barrier off by as much."}, "a typical energy of reaction": {"r²SCAN+rVV10": 0.79, "r²SCAN": 1.13, "rev-vdW-DF2": 0.79, "PBE0-D3(BJ)": 0.7, "note": "It's over 3 bonds. The potential found a path of this reaction's own at only 5 of 24 random bonds. M and X stay bonded at 1 of them. A doubt at one of them: With the gas taken from the path's start, the film relaxes to a form 0.49 eV over its first, so energies over the bare film may be too high by as much, and the barrier off by as much."}}, "methods_agree_on": {"the sign of the lowest energy of reaction": true, "the sign of a typical energy of reaction": true, "the order of the bonds' tops": true, "the order of their energies of reaction": true}, "bonds": [{"cell": 1, "atoms_M_and_X": [40, 49], "chosen_for": "being typical", "outcome": "The path has one saddle.", "over_the_free_gas_and_the_bare_film_eV": {"before the top": {"r²SCAN+rVV10": 0.92, "r²SCAN": 1.26, "rev-vdW-DF2": 0.83, "PBE0-D3(BJ)": 1.02}, "top": {"r²SCAN+rVV10": 1.21, "r²SCAN": 1.55, "rev-vdW-DF2": 1.1, "PBE0-D3(BJ)": 1.29}, "products": {"r²SCAN+rVV10": 0.57, "r²SCAN": 0.9, "rev-vdW-DF2": 0.51, "PBE0-D3(BJ)": 0.63}}, "barrier_eV": {"r²SCAN+rVV10": 0.29, "r²SCAN": 0.29, "rev-vdW-DF2": 0.27, "PBE0-D3(BJ)": 0.28}, "r²SCAN+rVV10": {"zero-point_energies_to_add_eV": {"before the top": 0.07, "top": -0.03, "products": 0.04}, "top's_imaginary_wavenumber_with_the_rest_of_the_film_held_per_cm": 423, "bare_film": {"M's_neighbours_Å": "Se 2.53, Se 2.59, Ge 2.72", "X's_neighbours_Å": "Se 2.41, Se 2.48, Ge 2.53, Ge 2.72", "angles_at_X_from_M_degrees": [114, 115, 127], "distances_Å": {"M–X": 2.72}, "Bader_charges": {"M": 0.58, "X": 0.46}, "gap_at_Γ_eV": {"r²SCAN+rVV10": 1.0, "PBE0-D3(BJ)": 1.99}}, "before the top": {"distances_Å": {"M–X": 2.56, "M–Y": 2.52, "Y–H": 1.36, "X–H": 2.68}, "Bader_charges": {"M": 0.62, "X": 0.44, "Y": -0.03, "H": -0.04}, "Y's_neighbours_Å": "H 1.36, H 1.39, Ge 2.52", "other_bonds_changed": {"made": {"Ge–Se": 1}}, "gap_at_Γ_eV": {"r²SCAN+rVV10": 1.07, "PBE0-D3(BJ)": 2.04}}, "top": {"distances_Å": {"M–X": 3.1, "M–Y": 2.46, "Y–H": 1.62, "X–H": 1.76}, "Bader_charges": {"M": 0.74, "X": 0.54, "Y": -0.29, "H": 0.03}, "gap_at_Γ_eV": {"r²SCAN+rVV10": 0.99, "PBE0-D3(BJ)": 2.02}}, "products": {"distances_Å": {"M–X": 3.32, "M–Y": 2.53, "Y–H": 2.41, "X–H": 1.54}, "Bader_charges": {"M": 0.77, "X": 0.78, "Y": -0.54, "H": -0.33}, "Y's_neighbours_Å": "H 1.38, Ge 2.45, Ge 2.53", "other_bonds_changed": {"made": {"Ge–S(Y)": 1}}, "gap_at_Γ_eV": {"r²SCAN+rVV10": 1.09, "PBE0-D3(BJ)": 2.08}}, "atoms_about_M_at_the_top_Å": "Ge(M) 0.00 0.00 0.00; H(H) -1.14 -0.68 1.89; S(Y) -1.35 0.93 1.84; Se 0.25 2.10 -1.35; Se 1.97 -0.30 1.76; Ge 2.27 -1.89 -0.21; H -0.36 1.15 2.73; Ge(X) -1.11 -2.42 1.58; Se -1.45 -3.48 -0.55; Se 0.59 -3.82 2.53; Ge -3.29 -2.71 2.78", "rates": {"25 °C": {"log10_prefactor_per_s": 14.2, "log10_rate_once_there_per_s": 9.3, "log10_rate_at_1_bar_per_s": -15.3, "its_range_over_the_methods": [-21.1, -13.5], "free_energy_of_reaction_eV": 1.1}, "400 °C": {"log10_prefactor_per_s": 13.5, "log10_rate_once_there_per_s": 11.3, "log10_rate_at_1_bar_per_s": -4.2, "its_range_over_the_methods": [-6.7, -3.4], "free_energy_of_reaction_eV": 1.74}, "900 °C": {"log10_prefactor_per_s": 13.3, "log10_rate_once_there_per_s": 12.1, "log10_rate_at_1_bar_per_s": -0.1, "its_range_over_the_methods": [-1.6, 0.4], "free_energy_of_reaction_eV": 2.55}}}, "doubts": ["Some of these results are doubtful; see the notes after them."], "notes_on_the_results": {"doubts": ["With the gas taken from the path's start, the film relaxes to a form 0.49 eV over its first, so energies over the bare film may be too high by as much, and the barrier off by as much."]}}, {"cell": 2, "atoms_M_and_X": [19, 9], "chosen_for": "being typical", "no_result": "r²SCAN+rVV10 gave no result here. The search hadn't ended after 82 DFT calculations."}, {"cell": 2, "atoms_M_and_X": [26, 22], "chosen_for": "a low top", "no_result": "r²SCAN+rVV10 gave no result here. The search hadn't ended after 75 DFT calculations."}, {"cell": 2, "atoms_M_and_X": [45, 47], "chosen_for": "a low top", "outcome": "The path has one saddle. The barrier counts from another minimum of the molecule's, which lies 0.03 eV under the path's start. The products' lowest form is 0.42 eV under the path's own end.", "over_the_free_gas_and_the_bare_film_eV": {"before the top": {"r²SCAN+rVV10": 0.09, "r²SCAN": 0.45, "rev-vdW-DF2": 0.05, "PBE0-D3(BJ)": -0.05}, "top": {"r²SCAN+rVV10": 1.13, "r²SCAN": 1.49, "rev-vdW-DF2": 1.09, "PBE0-D3(BJ)": 0.91}, "products": {"r²SCAN+rVV10": 0.56, "r²SCAN": 0.93, "rev-vdW-DF2": 0.53, "PBE0-D3(BJ)": 0.32}}, "barrier_eV": {"r²SCAN+rVV10": 1.04, "r²SCAN": 1.05, "rev-vdW-DF2": 1.03, "PBE0-D3(BJ)": 0.96}, "r²SCAN+rVV10": {"zero-point_energies_to_add_eV": {"before the top": 0.07, "top": -0.02, "products": 0.04}, "top's_imaginary_wavenumber_with_the_rest_of_the_film_held_per_cm": 138, "bare_film": {"M's_neighbours_Å": "Se 2.41, Se 2.49, Se 2.53, Ge 2.59", "X's_neighbours_Å": "Se 2.50, Ge 2.59, Se 2.60, Ge 2.69", "angles_at_X_from_M_degrees": [95, 100, 168], "distances_Å": {"M–X": 2.59}, "Bader_charges": {"M": 0.68, "X": 0.55}, "gap_at_Γ_eV": {"r²SCAN+rVV10": 0.9, "PBE0-D3(BJ)": 1.92}}, "before the top": {"distances_Å": {"M–X": 2.6, "M–Y": 3.33, "Y–H": 1.35, "X–H": 3.12}, "Bader_charges": {"M": 0.69, "X": 0.56, "Y": 0.04, "H": 0.0}, "Y's_neighbours_Å": "H 1.35, H 1.35", "gap_at_Γ_eV": {"r²SCAN+rVV10": 0.81, "PBE0-D3(BJ)": 1.8}}, "top": {"distances_Å": {"M–X": 3.24, "M–Y": 3.21, "Y–H": 1.74, "X–H": 1.65}, "Bader_charges": {"M": 0.7, "X": 0.66, "Y": -0.39, "H": -0.03}, "other_bonds_changed": {"made": {"Ge–S(Y)": 1, "Ge(M)–Se": 1, "Ge–Se": 1}}, "gap_at_Γ_eV": {"r²SCAN+rVV10": 0.86, "PBE0-D3(BJ)": 1.9}}, "products": {"distances_Å": {"M–X": 3.47, "M–Y": 2.69, "Y–H": 2.6, "X–H": 1.54}, "Bader_charges": {"M": 0.76, "X": 0.82, "Y": -0.44, "H": -0.27}, "Y's_neighbours_Å": "H 1.35, Ge 2.43", "other_bonds_changed": {"made": {"Ge–S(Y)": 1, "Ge–Se": 1}}, "gap_at_Γ_eV": {"r²SCAN+rVV10": 0.83, "PBE0-D3(BJ)": 1.86}}, "atoms_about_M_at_the_top_Å": "Ge(M) 0.00 0.00 0.00; H(H) -1.90 0.22 1.60; Se 1.88 1.62 0.26; Se 1.05 -1.32 -1.86; H 0.09 1.13 2.43; Se -1.71 1.12 -1.86; Se 1.49 -1.76 1.89; S(Y) -1.20 1.47 2.59; Ge(X) -2.75 -1.16 1.28; Se -2.66 -2.61 -0.63; Se -2.34 -2.69 3.10; Ge -0.99 3.76 3.42; Ge -4.95 -0.08 1.72", "rates": {"25 °C": {"log10_prefactor_per_s": 13.8, "log10_rate_once_there_per_s": -3.8, "log10_rate_at_1_bar_per_s": -14.3, "its_range_over_the_methods": [-20.4, -10.5], "free_energy_of_reaction_eV": 1.08}, "400 °C": {"log10_prefactor_per_s": 12.9, "log10_rate_once_there_per_s": 5.1, "log10_rate_at_1_bar_per_s": -3.8, "its_range_over_the_methods": [-6.5, -2.1], "free_energy_of_reaction_eV": 1.69}, "900 °C": {"log10_prefactor_per_s": 12.7, "log10_rate_once_there_per_s": 8.2, "log10_rate_at_1_bar_per_s": 0.0, "its_range_over_the_methods": [-1.5, 1.0], "free_energy_of_reaction_eV": 2.45}}}, "doubts": ["Some of these results are doubtful; see the notes after them."], "notes_on_the_results": {"doubts": ["The path's own end is only 0.15 eV under its top, so the way on to the products' lowest form may pass higher."]}}, {"cell": 2, "atoms_M_and_X": [46, 12], "chosen_for": "a low top", "outcome": "The path has one saddle. The barrier counts from another minimum of the molecule's, which lies 0.04 eV under the path's start.", "over_the_free_gas_and_the_bare_film_eV": {"before the top": {"r²SCAN+rVV10": 0.36, "r²SCAN": 0.73, "rev-vdW-DF2": 0.2, "PBE0-D3(BJ)": 0.27}, "top": {"r²SCAN+rVV10": 0.87, "r²SCAN": 1.22, "rev-vdW-DF2": 0.72, "PBE0-D3(BJ)": 0.76}, "products": {"r²SCAN+rVV10": 0.51, "r²SCAN": 0.86, "rev-vdW-DF2": 0.46, "PBE0-D3(BJ)": 0.29}}, "barrier_eV": {"r²SCAN+rVV10": 0.51, "r²SCAN": 0.5, "rev-vdW-DF2": 0.52, "PBE0-D3(BJ)": 0.5}, "r²SCAN+rVV10": {"zero-point_energies_to_add_eV": {"before the top": 0.08, "top": -0.02, "products": 0.05}, "top's_imaginary_wavenumber_with_the_rest_of_the_film_held_per_cm": 565, "bare_film": {"M's_neighbours_Å": "Se 2.51, Se 2.58, Ge 2.60", "X's_neighbours_Å": "Se 2.39, Se 2.49, Ge 2.60, Ge 2.70", "angles_at_X_from_M_degrees": [103, 110, 127], "distances_Å": {"M–X": 2.6}, "Bader_charges": {"M": 0.57, "X": 0.53}, "gap_at_Γ_eV": {"r²SCAN+rVV10": 0.9, "PBE0-D3(BJ)": 1.92}}, "before the top": {"distances_Å": {"M–X": 2.62, "M–Y": 2.89, "Y–H": 1.35, "X–H": 2.81}, "Bader_charges": {"M": 0.67, "X": 0.53, "Y": 0.0, "H": -0.02}, "Y's_neighbours_Å": "H 1.35, H 1.35", "gap_at_Γ_eV": {"r²SCAN+rVV10": 0.76, "PBE0-D3(BJ)": 1.73}}, "top": {"distances_Å": {"M–X": 2.99, "M–Y": 2.45, "Y–H": 1.77, "X–H": 1.73}, "Bader_charges": {"M": 0.74, "X": 0.63, "Y": -0.27, "H": -0.02}, "other_bonds_changed": {"made": {"Ge–Se": 1}}, "gap_at_Γ_eV": {"r²SCAN+rVV10": 0.84, "PBE0-D3(BJ)": 1.87}}, "products": {"distances_Å": {"M–X": 3.2, "M–Y": 2.34, "Y–H": 2.94, "X–H": 1.54}, "Bader_charges": {"M": 0.76, "X": 0.86, "Y": -0.4, "H": -0.28}, "Y's_neighbours_Å": "H 1.34, Ge 2.34", "other_bonds_changed": {"made": {"Ge–Se": 2}}, "gap_at_Γ_eV": {"r²SCAN+rVV10": 0.84, "PBE0-D3(BJ)": 1.87}}, "atoms_about_M_at_the_top_Å": "Ge(M) 0.00 0.00 0.00; H(H) 0.35 0.25 -2.32; S(Y) -0.99 1.29 -1.83; Se -1.87 0.26 1.68; Se -1.05 -2.15 -1.13; H -1.85 0.34 -2.24; Ge(X) 2.00 -0.29 -2.21; Se 2.89 1.36 -0.73; Ge 3.26 -2.60 -1.91; Se 2.70 0.59 -4.38", "rates": {"25 °C": {"log10_prefactor_per_s": 14.0, "log10_rate_once_there_per_s": 5.4, "log10_rate_at_1_bar_per_s": -9.7, "its_range_over_the_methods": [-15.7, -7.2], "free_energy_of_reaction_eV": 1.03}, "400 °C": {"log10_prefactor_per_s": 13.1, "log10_rate_once_there_per_s": 9.3, "log10_rate_at_1_bar_per_s": -1.7, "its_range_over_the_methods": [-4.3, -0.6], "free_energy_of_reaction_eV": 1.63}, "900 °C": {"log10_prefactor_per_s": 12.9, "log10_rate_once_there_per_s": 10.7, "log10_rate_at_1_bar_per_s": 1.3, "its_range_over_the_methods": [-0.2, 2.0], "free_energy_of_reaction_eV": 2.38}}}, "doubts": ["Some of these results are doubtful; see the notes after them."], "notes_on_the_results": {"doubts": ["With the gas taken from the path's start, the film relaxes to a form 0.55 eV over its first, so energies over the bare film may be too high by as much, and the barrier off by as much."]}}, {"cell": 2, "atoms_M_and_X": [52, 28], "chosen_for": "being typical", "outcome": "The path has one saddle. The barrier counts from another minimum of the molecule's, which lies 0.14 eV under the path's start. The molecule rests on another atom than M, and the barrier includes its move from there, where it may split more easily. M and X stay bonded in the products.", "over_the_free_gas_and_the_bare_film_eV": {"before the top": {"r²SCAN+rVV10": 0.8, "r²SCAN": 1.16, "rev-vdW-DF2": 0.72, "PBE0-D3(BJ)": 0.62}, "top": {"r²SCAN+rVV10": 1.88, "r²SCAN": 2.24, "rev-vdW-DF2": 1.78, "PBE0-D3(BJ)": 1.88}, "products": {"r²SCAN+rVV10": 1.4, "r²SCAN": 1.76, "rev-vdW-DF2": 1.38, "PBE0-D3(BJ)": 1.34}}, "barrier_eV": {"r²SCAN+rVV10": 1.07, "r²SCAN": 1.09, "rev-vdW-DF2": 1.05, "PBE0-D3(BJ)": 1.27}, "r²SCAN+rVV10": {"zero-point_energies_to_add_eV": {"before the top": 0.06, "top": 0.0, "products": 0.06}, "top's_imaginary_wavenumber_with_the_rest_of_the_film_held_per_cm": 731, "bare_film": {"M's_neighbours_Å": "Se 2.39, Se 2.42, Se 2.48, Ge 2.60", "X's_neighbours_Å": "Se 2.48, Ge 2.60, Se 2.64", "angles_at_X_from_M_degrees": [94, 103], "distances_Å": {"M–X": 2.6}, "Bader_charges": {"M": 0.64, "X": 0.52}, "gap_at_Γ_eV": {"r²SCAN+rVV10": 0.9, "PBE0-D3(BJ)": 1.92}}, "before the top": {"distances_Å": {"M–X": 2.6, "M–Y": 3.22, "Y–H": 1.4, "X–H": 3.34}, "Bader_charges": {"M": 0.65, "X": 0.56, "Y": -0.22, "H": 0.12}, "Y's_neighbours_Å": "H 1.37, H 1.40, Ge 2.52", "other_bonds_changed": {"made": {"Ge(X)–S(Y)": 1}}, "gap_at_Γ_eV": {"r²SCAN+rVV10": 0.96, "PBE0-D3(BJ)": 1.99}}, "top": {"distances_Å": {"M–X": 2.57, "M–Y": 2.53, "Y–H": 1.88, "X–H": 1.65}, "Bader_charges": {"M": 0.78, "X": 0.62, "Y": -0.28, "H": -0.07}, "gap_at_Γ_eV": {"r²SCAN+rVV10": 0.95, "PBE0-D3(BJ)": 1.97}}, "products": {"distances_Å": {"M–X": 2.58, "M–Y": 2.31, "Y–H": 2.87, "X–H": 1.56}, "Bader_charges": {"M": 0.89, "X": 0.75, "Y": -0.37, "H": -0.31}, "Y's_neighbours_Å": "H 1.35, Ge 2.31", "gap_at_Γ_eV": {"r²SCAN+rVV10": 0.83, "PBE0-D3(BJ)": 1.86}}, "atoms_about_M_at_the_top_Å": "Ge(M) 0.00 0.00 0.00; Se 2.23 0.37 0.82; Se -0.30 -2.17 1.03; S(Y) -1.57 0.58 1.90; Ge(X) -1.13 2.25 -0.53; Se 0.57 -0.94 -2.49; H(H) -2.23 1.76 0.59; H -1.07 1.76 2.35; Se 0.25 3.71 0.85; Se -1.55 3.35 -2.74", "rates": {"25 °C": {"log10_prefactor_per_s": 13.8, "log10_rate_once_there_per_s": -4.4, "log10_rate_at_1_bar_per_s": -27.0, "its_range_over_the_methods": [-33.1, -25.3], "free_energy_of_reaction_eV": 1.94}, "400 °C": {"log10_prefactor_per_s": 13.5, "log10_rate_once_there_per_s": 5.4, "log10_rate_at_1_bar_per_s": -9.3, "its_range_over_the_methods": [-12.0, -8.5], "free_energy_of_reaction_eV": 2.56}, "900 °C": {"log10_prefactor_per_s": 13.4, "log10_rate_once_there_per_s": 8.8, "log10_rate_at_1_bar_per_s": -3.0, "its_range_over_the_methods": [-4.6, -2.6], "free_energy_of_reaction_eV": 3.34}}}}, {"cell": 3, "atoms_M_and_X": [3, 50], "chosen_for": "low products and being typical", "outcome": "The path has one saddle. The barrier counts from another minimum of the molecule's, which lies 0.56 eV under the path's start. The products' lowest form is 0.29 eV under the path's own end.", "over_the_free_gas_and_the_bare_film_eV": {"before the top": {"r²SCAN+rVV10": 0.64, "r²SCAN": 0.98, "rev-vdW-DF2": 0.68, "PBE0-D3(BJ)": 0.49}, "top": {"r²SCAN+rVV10": 1.73, "r²SCAN": 2.07, "rev-vdW-DF2": 1.54, "PBE0-D3(BJ)": 1.63}, "products": {"r²SCAN+rVV10": 0.4, "r²SCAN": 0.73, "rev-vdW-DF2": 0.49, "PBE0-D3(BJ)": 0.15}}, "barrier_eV": {"r²SCAN+rVV10": 1.09, "r²SCAN": 1.09, "rev-vdW-DF2": 0.86, "PBE0-D3(BJ)": 1.14}, "r²SCAN+rVV10": {"zero-point_energies_to_add_eV": {"before the top": 0.08, "top": 0.01, "products": 0.05}, "top's_imaginary_wavenumber_with_the_rest_of_the_film_held_per_cm": 225, "bare_film": {"M's_neighbours_Å": "Se 2.37, Se 2.41, Se 2.43, Ge 2.50", "X's_neighbours_Å": "Ge 2.50, Ge 2.50, Ge 2.52, Ge 2.52", "angles_at_X_from_M_degrees": [82, 107, 112], "distances_Å": {"M–X": 2.5}, "Bader_charges": {"M": 0.71, "X": 0.08}, "gap_at_Γ_eV": {"r²SCAN+rVV10": 0.94, "PBE0-D3(BJ)": 1.97}}, "before the top": {"distances_Å": {"M–X": 2.5, "M–Y": 2.87, "Y–H": 1.36, "X–H": 4.13}, "Bader_charges": {"M": 0.77, "X": 0.08, "Y": -0.05, "H": 0.05}, "Y's_neighbours_Å": "H 1.35, H 1.36", "gap_at_Γ_eV": {"r²SCAN+rVV10": 0.91, "PBE0-D3(BJ)": 1.93}}, "top": {"distances_Å": {"M–X": 3.17, "M–Y": 2.32, "Y–H": 1.38, "X–H": 2.31}, "Bader_charges": {"M": 1.0, "X": 0.0, "Y": -0.15, "H": 0.08}, "gap_at_Γ_eV": {"r²SCAN+rVV10": 0.83, "PBE0-D3(BJ)": 1.82}}, "products": {"distances_Å": {"M–X": 3.81, "M–Y": 2.19, "Y–H": 4.55, "X–H": 1.56}, "Bader_charges": {"M": 1.08, "X": 0.37, "Y": -0.44, "H": -0.3}, "Y's_neighbours_Å": "H 1.36, Ge 2.19", "gap_at_Γ_eV": {"r²SCAN+rVV10": 1.07, "PBE0-D3(BJ)": 2.14}}, "atoms_about_M_at_the_top_Å": "Ge(M) 0.00 0.00 0.00; S(Y) 0.01 2.19 0.76; Se 1.32 -0.09 -1.94; Se 0.40 -1.75 1.52; Se -2.33 0.35 -0.50; H(H) 1.39 2.26 0.78; H 0.06 2.07 2.17; Ge(X) 2.99 0.60 0.83; Ge 2.92 -1.75 1.52; Se 1.38 3.85 -1.73; Ge 3.09 1.38 3.25; Ge 4.66 1.10 -0.86; Se 3.43 4.19 1.17", "rates": {"25 °C": {"log10_prefactor_per_s": 13.8, "log10_rate_once_there_per_s": -4.6, "log10_rate_at_1_bar_per_s": -24.9, "its_range_over_the_methods": [-30.6, -21.6], "free_energy_of_reaction_eV": 0.92}, "400 °C": {"log10_prefactor_per_s": 13.2, "log10_rate_once_there_per_s": 5.1, "log10_rate_at_1_bar_per_s": -8.5, "its_range_over_the_methods": [-11.0, -7.0], "free_energy_of_reaction_eV": 1.56}, "900 °C": {"log10_prefactor_per_s": 13.1, "log10_rate_once_there_per_s": 8.4, "log10_rate_at_1_bar_per_s": -2.7, "its_range_over_the_methods": [-4.1, -1.8], "free_energy_of_reaction_eV": 2.35}}}}], "run_times": ["r²SCAN+rVV10 relaxation of the film alone, in VASP, 3 runs (104 atoms): 705 to 1,803 s each on 16 vCPUs (AMD EPYC, Intel Xeon).", "a search for the reaction's paths with the learned potential PET-MAD and D3(BJ), 3 runs (107 atoms): 7,203 to 8,981 s each on 8 vCPUs (AMD EPYC).", "r²SCAN+rVV10 search for the saddle and its two sides, in VASP, with the learned potential PET-MAD choosing the steps, 7 runs (107 atoms): 5,770 to 28,970 s each on 16 vCPUs (AMD EPYC, Intel Xeon).", "r²SCAN+rVV10 relaxation of the products, in VASP, with the learned potential PET-MAD choosing the steps, 7 runs (107 atoms): 900 to 2,857 s each on 16 vCPUs (AMD EPYC, Intel Xeon).", "r²SCAN+rVV10 relaxation of the film once the gas is taken out, in VASP, with the learned potential PET-MAD choosing the steps, 5 runs (104 atoms): 1,165 to 4,025 s each on 16 vCPUs (AMD EPYC).", "a search for the molecule's other poses with the learned potential PET-MAD and D3(BJ), 5 runs (107 atoms): 52 to 82 s each on 4 vCPUs (AMD EPYC).", "single points in r²SCAN+rVV10, then rev-vdW-DF2, then r²SCAN, then PBE0-D3(BJ), in VASP, 19 runs (3 to 107 atoms): 213 to 14,568 s each on 16 vCPUs (AMD EPYC, Intel Xeon).", "r²SCAN+rVV10 vibrations of the reacting atoms, by finite differences, in VASP, 20 runs (104 to 107 atoms): 2,300 to 9,160 s each on 16 vCPUs (AMD EPYC, Intel Xeon).", "r²SCAN+rVV10 single points with no spin, opposed spins and as a triplet, in VASP, 10 runs (107 atoms): 1,647 to 2,994 s each on 16 vCPUs (AMD EPYC, Intel Xeon).", "r²SCAN+rVV10 relaxation of the intact molecule, in VASP, with the learned potential PET-MAD choosing the steps (107 atoms): 492 s on 16 vCPUs (AMD EPYC).", "r²SCAN+rVV10 relaxation and vibrations of the free gas, in VASP (3 atoms): 383 s on 16 vCPUs (AMD EPYC)."]}